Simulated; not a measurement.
{"step": "Nb(CH3)3Cl2* → Nb(CH3)2Cl2* + CH3*", "covered_by": "Si*, 21 in the cell, or 13.7 a nm²", "face": "NbSi₂(10-12)", "about": "Part of a network of reactions for the thermal atomic layer deposition of NbSi2 on itself. The slab was cut from the crystal at rev-vdW-DF2's lattice (a = 4.810, c = 6.607 Å), and is 7.6 Å thick, with its lowest 52% of atoms held and Si outermost. In rev-vdW-DF2 it had the lowest surface energy, by only 1 to 3%, of 24 endings of 6 low-index faces that aren't polar, each in its smallest cell, at chemical potentials midway between those of the film's equilibria with its two neighbouring solids. In rev-vdW-DF2's tests of this slab with Cl, CO and an adatom, a finer k-mesh than the energies' moved an energy of adsorption by up to 0.006 eV (0.5%), a wider cell (where the site was the same) by 0.01 eV (1.0%), and more held layers by 0.03 eV (2.5%), where the percentages are of those energies' mean size.", "method": "Plane-wave PAW DFT in our DFT code. rev-vdW-DF2 made the structures and vibrations, from starts that learned potentials proposed, and r²SCAN+rVV10, optB88-vdW and RPBE are single points on those structures. optB88-vdW is close kin to rev-vdW-DF2, so their agreement shows little. RPBE has no dispersion, so it binds large fragments too weakly, to the slab and to each other. A star marks what is adsorbed. Energies are electronic, with no zero-point energy unless they say so. PET-MAD ran with D3 dispersion. The slab is Nb27Si60, with its lowest 45 atoms held, in a cell of 1.53 nm² by 27.5 Å, with a dipole correction. Its k-mesh is 2×2 shifted for structures and 3×3 shifted for energies, which are extrapolated from a Gaussian smearing of 0.2 eV. Each energy had a search for lower electronic states. rev-vdW-DF2's also tested for a magnet, and the other methods have spin only where it found one. In a bond or a structure the slab's atoms are marked (s) and the layer's (l), and z is from the slab's highest atom under the layer alone. Atoms count as bonded within 1.22 times the sum of their covalent radii plus 0.1 Å, and hollows of different stacking aren't told apart. Wavenumbers are with the slab held still, so by the reduced mass the stretch of a bond to one of its atoms is too low, by up to about half where that atom is much the lighter. The layer is held still too, so the stretch of a heavy atom's bond to one of its light atoms can be several times too low. The layer serves as the surface. Its atoms stay near their places in the lowest arrangement found in which all touch the slab, and none of the slab's moves by over about 1.8 Å. Each energy is taken against that layer alone. Whatever the equation names is added to the whole layer. Whether such a layer would form, or last at a process's temperature, isn't tested here. Each reactant and product is at its lowest found, in a cell of its own with the whole layer.", "the_layer_alone_in_rev-vdW-DF2": {"copies_by_their_bonds": {"Si to 1 Nb and 1 Si": 9, "Si to 1 Si": 4, "Si to 2 Nb and 2 Si": 2, "Si to 1 Nb and 3 Si": 2, "Si to 1 Nb and 2 Si": 2, "Si to 2 Nb and 1 Si": 1, "Si to 2 Si": 1}, "contacts_of_bonding_length_between_copies": {"Si–Si": 29}}, "search": "The learned potential PET-MAD began 18 scans and 40 guesses with the bonds half made, and refined the lowest. DFT tried 3 of its lowest paths, and a lower one may exist. Moves between sites are taken to be faster than the step.", "known_errors": ["Against 15 barriers of small molecules on Ru, Rh, Ir and NiAl, derived from measurements (three are those of functionals that match molecular beams, one of them RPBE), the mean absolute error was 0.41 eV (46% of the mean size) in rev-vdW-DF2, 0.50 (55%) in r²SCAN+rVV10, 0.35 (39%) in optB88-vdW and 0.16 (18%) in RPBE. On average rev-vdW-DF2 put the 7 from the gas 0.56 eV (77%) too low, the 5 splittings on the surface 0.29 eV (31%) too low and the 3 recombinations 0.28 eV (22%) too high. In rev-vdW-DF2, 29 differences between them of over 0.2 eV (0.87 on average) were 58% off, and 86% had the right sign. So rev-vdW-DF2 missed our pass mark (0.2 eV and 25%, with differences under 50% off and 85% right in sign). RPBE met it. Trends between faces are barely tested. No measured case had a halogen, a precursor or a large ligand, or was on Mo or a silicide.", "In all 26 whole reactions that were checked against tabulated enthalpies (of metal halides, carbonyls and RuO₄), all four methods put the way from the gaseous precursor to the film too far uphill, by a mean 1.6 to 1.9 eV a molecule (47% to 57% of the mean size). Their spread doesn't show this error, and how it's shared among the steps is unknown.", "That check is of clean faces. Among spectators only two values were checked, water's binding among O on Ru and CO's barrier to burning among O on Rh (with 0.44 of a layer, against the measured 0.5), and the mean absolute error was 0.18 eV (20% of the mean size) in rev-vdW-DF2, 0.33 (37%) in r²SCAN+rVV10, 0.18 (21%) in optB88-vdW and 0.27 (30%) in RPBE. These are too few for a pass.", "A lower arrangement may exist. A fragment that is no step's reactant has seldom had such a start.", "Of 161 random states and tops on covered faces, a search twice as long from another seed found one lower by over 0.1 eV for 29 (18%), by 1.12 eV at most, and only a higher one for 25. It found one for 1 of the 2 that had none.", "In 14 random cases with no spin in the narrower cells, VASP's r²SCAN+rVV10 gave the saddles' heights over their two ends within 0.008 eV of this program's on average (1.0% of their mean size), and 0.04 eV at worst."], "outcome": "The top is a saddle that was converged on DFT's forces, with a negative curvature along its mode. DFT relaxations from its two sides gave the structures before and after it. Those could stop at 0.05 eV/Å, so either may be a shelf and no true minimum.", "top_above_the_reactants_eV": {"covered": {"rev-vdW-DF2": 0.67, "r²SCAN+rVV10": 0.88, "optB88-vdW": 0.67, "RPBE": 1.08, "range": "0.41 eV, 50% of their mean size (0.21 eV without RPBE)"}, "clean": {"rev-vdW-DF2": 0.16, "r²SCAN+rVV10": 0.17, "optB88-vdW": 0.16, "RPBE": 0.15}}, "top_above_the_free_molecule_eV": {"covered": {"rev-vdW-DF2": -0.17, "r²SCAN+rVV10": -0.09, "optB88-vdW": -0.28, "RPBE": 1.38, "range": "1.66 eV, 346% of their mean size (0.19 eV without RPBE)", "signs": "differ, but only by RPBE's"}, "clean": {"rev-vdW-DF2": -1.55, "r²SCAN+rVV10": -1.51, "optB88-vdW": -1.4, "RPBE": 0.56}}, "rise_of_the_top_from_the_clean_face_eV": {"rev-vdW-DF2": 1.38, "r²SCAN+rVV10": 1.42, "optB88-vdW": 1.13, "RPBE": 0.82, "range": "0.60 eV, 51% of their mean size (0.29 eV without RPBE)", "signs": "agree"}, "rates": {"about": "By transition-state theory, at kT/h over the highest in free energy of the top and the two sides, with no tunnelling, diffusion or count of equivalent paths. Where two fragments meet, a constant is per site, and is to be multiplied by both coverages. The adsorbate's atoms vibrate harmonically on a rigid slab, with imaginary modes and those under 50 cm⁻¹ raised to that, which understates the entropy of what is loosely bound. They leave out the layer's own vibrations and the entropy of its arrangements. The products apart have no energy here, so no rise to them is counted.", "°C": [200, 300, 400], "forward": {"rev-vdW-DF2_zero_point_change_to_the_top_eV": 0.03, "rev-vdW-DF2_prefactor_over_the_top_at_300_°C_per_s": "4.8e+11", "log10_rate_constant_per_s": {"rev-vdW-DF2": [4.2, 5.5, 6.4], "r²SCAN+rVV10": [2.0, 3.7, 4.8], "optB88-vdW": [4.2, 5.4, 6.4], "RPBE": [-0.2, 1.8, 3.3], "range": [4.4, 3.7, 3.1], "range_without_RPBE": [2.2, 1.8, 1.6]}}, "from_the_gas": {"about": "Of an ideal gas that is trapped at every collision, and then either leaves or takes this step, on 15 sites a nm².", "collisions_per_site_and_s_at_10_Pa": [5600.0, 5100.0, 4700.0], "log10_chance_per_collision": {"rev-vdW-DF2": [-5.2, -5.3, -5.4], "r²SCAN+rVV10": [-6.0, -6.0, -6.0], "optB88-vdW": [-4.1, -4.4, -4.6], "RPBE": [-21.7, -19.0, -17.0], "range": [17.6, 14.6, 12.4], "range_without_RPBE": [1.9, 1.6, 1.4]}}}, "in_rev-vdW-DF2": {"apart": {"Nb(CH3)3Cl2*": "Nb to 1 Si; Cl to 1 Si", "CH3*": "C to 1 Si"}, "along_the_path": {"before": {"eV_against_the_top_on_the_structures_mesh": -0.28, "parting_Nb1–C10_Å": 2.21, "bonded": "Nb to 2 Si"}, "top": {"eV_against_the_top_on_the_structures_mesh": 0.0, "parting_Nb1–C10_Å": 2.36, "bonded": "Nb to 2 Si"}, "after": {"eV_against_the_top_on_the_structures_mesh": -1.06, "parting_Nb1–C10_Å": 3.39, "bonded": "Nb to 2 Si; C to 1 Si"}}, "at_the_top": {"bonds_to_the_slab_Å": {"Nb1–Si(l)": [2.65, 2.85]}, "own_bonds_Å": {"Nb1–C2": 2.2, "Nb1–C6": 2.21, "Nb1–C10": 2.36, "Nb1–Cl14": 2.39, "Nb1–Cl15": 2.42}, "bader_charge_e": -0.42, "bader_charges_e": {"Nb1": 1.89, "C2": -0.34, "C6": -0.38, "C10": -0.41, "Cl14": -0.59, "Cl15": -0.59}, "work_function_eV": {"the_layer_alone": 4.68, "with_it": 4.95}, "wavenumbers_cm-1": "67i 37 55 62 69 83 100 136 150 179 191 214 241 270 278 289 296 313 377 420 464 564 570 590 622 669 693 1107 1127 1153 1343 1365 1370 1387 1395 1400 2871 2912 2919 2980 2982 3005 3019 3027 3045", "structure_Å": "Nb1 0.00 0.00 3.96; C2 -0.24 -0.43 6.10; H3 -1.23 -0.89 6.29; H4 0.55 -1.06 6.53; H5 -0.22 0.56 6.58; C6 -2.03 0.82 4.30; H7 -2.11 1.34 5.26; H8 -2.64 -0.10 4.33; H9 -2.42 1.47 3.51; C10 2.21 0.16 4.77; H11 3.07 0.68 4.31; H12 1.93 0.79 5.63; H13 2.54 -0.82 5.14; Cl14 0.09 -2.39 3.87; Cl15 0.45 2.34 3.56; Si(l) -1.07 -0.13 1.33; Si(l) 2.05 -0.31 2.32"}}, "notes": ["In RPBE the reactant lies above the free molecule at this structure, so barriers and rates from that state mean little there."], "doubts": ["Some of these results are doubtful; see the notes after them."], "notes_on_the_results": {"doubts": ["In rev-vdW-DF2 1 of 5 starts of Nb(CH3)3Cl2* didn't stay as they were. The lowest of those became Nb(CH3)3Cl* + Cl*, 0.28 eV above the given state, which may be short-lived.", "In Nb(CH3)3Cl2* one Nb–Cl bond is 2.82 Å, against another's 2.29, so that ligand has nearly left.", "CH3* moves distant atoms of the slab or the layer by up to 0.54 Å, so its energy may include a change of the face itself."]}, "run_times": ["a search for a fragment's layers with the learned potential PET-MAD (120 atoms): 4,608 s on 16 vCPUs (AMD EPYC).", "anneals by molecular dynamics, and relaxations with a learned potential, and not DFT (108 atoms): 109 s on one shared H100.", "relaxations with a learned potential, and not DFT (108 atoms): 1 s on one shared H100.", "rev-vdW-DF2 relaxation of a slab in our DFT code, 5 runs (108 atoms): 69 to 172 s each on 16 vCPUs (AMD EPYC, Intel Xeon).", "rev-vdW-DF2 single point on a slab in our DFT code, with a search for lower electronic states, 4 runs (108 to 123 atoms): 25 to 501 s each on 16 vCPUs (AMD EPYC, Intel Xeon).", "a search for a fragment's poses with the learned potential PET-MAD (123 atoms): 1,708 s on 16 vCPUs (AMD EPYC).", "a search for a step's saddles with the learned potential PET-MAD (123 atoms): 2,426 s on 16 vCPUs (AMD EPYC).", "rev-vdW-DF2 search for a saddle and its ends in our DFT code, with the learned potential PET-MAD choosing the steps (123 atoms): 7,471 s on 16 vCPUs (Intel Xeon).", "r²SCAN+rVV10 single point on a slab in our DFT code, with a search for lower electronic states, 2 runs (108 to 123 atoms): 383 to 526 s each on 16 vCPUs (Intel Xeon).", "optB88-vdW single point on a slab in our DFT code, with a search for lower electronic states, 2 runs (108 to 123 atoms): 140 to 147 s each on 16 vCPUs (Intel Xeon).", "RPBE single point on a slab in our DFT code, with a search for lower electronic states, 2 runs (108 to 123 atoms): 46 to 109 s each on 16 vCPUs (AMD EPYC, Intel Xeon).", "rev-vdW-DF2 force constants of an adsorbate by finite differences in our DFT code, 3 runs (123 atoms): 835 to 1,243 s each on 16 vCPUs (Intel Xeon)."]}